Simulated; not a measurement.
{"formula": "CaRuO3", "space_group": "Pnma", "property": "band gap", "method": {"name": "HSE06, without phonons or spin–orbit coupling", "program": "dft"}, "notes": ["HSE06 exaggerates a metal's splitting of the spins, and can make a half-metal of one that really has no such gap, or no moments.", "The calculation keeps the crystal's symmetry, so it could miss a gap that needs orbitals or charges to order, or atoms to pair.", "Spin–orbit coupling, which is left out, can open a gap in a partly filled 4d or 5d shell.", "The remaining notes are on the crystal's structure and ground state.", "Without a U, r²SCAN can turn an insulating oxide or halide with moments into a metal.", "r²SCAN can give a metal moments that are too large, or that the real one lacks, and can choose the wrong order."], "caution": "Some of these results are doubtful; see the notes after them.", "values": {"band_gap_eV": 0.0, "gap_of_one_spin_eV": 2.8}, "measured": ["Measured: band gap 0 eV (a metal, no gap)."], "structure": {"cell": {"a": 5.548, "b": 7.655, "c": 5.338}, "sites": [["Ca", "4c", 0.0599, 0.25, 0.4836], ["Ru", "4a", 0, 0, 0], ["O", "4c", 0.4735, 0.25, 0.5963], ["O", "8d", 0.2024, 0.5482, 0.6976]], "relaxed_in": "r²SCAN", "starting_structure": "a measured one from the Crystallography Open Database"}, "ground_state": {"method": "r²SCAN", "program": "dft", "energy_above_hull_meV_per_atom": 0, "band_gap_eV": 0.0, "magnetic_order": "ferromagnetic"}, "notes_on_the_results": {"notes": ["It is a half-metal in HSE06: the majority spin has a gap of 2.80 eV, with the Fermi level about 0.8 eV above the gap's lower edge.", "In r²SCAN it is a half-metal too.", "The remaining notes are on the crystal's structure and ground state.", "The ground state leaves out spin–orbit coupling, which is strong on Ru, and can change or remove the moments, and with them the order and any gap."], "on_the_method": {"known_error": "In our tests HSE06 and r²SCAN disagreed on which magnets are half-metals, as on Co₂MnSi and Co₂FeSi, and we have no test of one spin's gap against measurement."}}, "run_times": {"this_property": ["HSE06 single point with band energies, 2 runs (20 atoms, 64 k-points, bands at 8 k-points, spin-polarised): 5.4 to 7.5 min each on 16 vCPUs (AMD EPYC).", "PBEsol+U single point, 6 runs (20 atoms, 18 k-points, spin-polarised): 13 to 72 s each on 4 vCPUs, summing to 2.6 min.", "PBEsol+U search for the lowest filling of the orbitals (20 atoms, 18 k-points, spin-polarised, light settings): 4.1 min on 4 vCPUs (Intel Xeon).", "Together these used 3.9 vCPU-hours."]}}